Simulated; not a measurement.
{"formula": "MgTiRuIr", "space_group": "F-43m", "property": "Bader charges", "method": {"name": "r²SCAN, with Bader's analysis of the density", "program": "our DFT code", "known_error": "In our tests on over 100 crystals, our DFT code's and VASP's mean charges of an element differed by 0.01 e in the median, and by about 0.3 e at most, in perchlorates, where our DFT code's match a calculation with all the electrons."}, "notes": ["A Bader charge is not an oxidation state: in a salt it's usually smaller, and in an alloy it also counts how the atoms share the space.", "Our own script averages the atoms' charges, and gives any maximum of the density on a bond between two like atoms of a non-metal or metalloid to those atoms.", "Electrons between the atoms, as in an electride, count as an atom's unless the density has a maximum there.", "The values leave out spin–orbit coupling."], "structure": {"cell": {"a": 6.148}, "sites": [["Mg", "4a", 0, 0, 0], ["Ti", "4b", 0.5, 0.5, 0.5], ["Ru", "4c", 0.25, 0.25, 0.25], ["Ir", "4d", 0.75, 0.75, 0.75]], "relaxed_in": "r²SCAN", "starting_structure": "a calculated one from the Alexandria database"}, "values": {"mean_charges_e": {"Mg": 1.6, "Ti": 1.53, "Ru": -1.15, "Ir": -1.98}, "mean_basin_volumes_Å3": {"Mg": 4.7, "Ti": 9.0, "Ru": 20.2, "Ir": 24.1}}, "ground_state": {"method": "r²SCAN", "program": "our DFT code", "energy_above_hull_meV_per_atom": 45, "magnetic_order": "none"}, "run_times": {"this_property": ["Our DFT code, r²SCAN single point with Bader charges (4 atoms, 15×15×15 k-mesh): 11 s on 4 vCPUs (AMD EPYC)."]}}